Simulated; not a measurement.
{"formula": "MgNiGeO4", "space_group": "Imma", "property": "effective masses", "method": {"name": "r²SCAN+U without spin–orbit coupling or phonons, as the bare bands' conductivity masses, averaged over each edge's carriers at 300 K", "program": "The DFT code and BoltzTraP2 26.3.1", "known_error": "We have no test on magnets, whose masses depend strongly on the functional and the U."}, "notes": ["A carrier's mass is the harmonic mean over directions.", "The distance to the next band is the least at one k-point, among the states within 0.1 eV of the edge.", "The moments are held in their order, which a real crystal may have lost at 300 K. Another order, even of nearly the same energy, can halve or double a heavy mass.", "Values are capped at 50 mₑ. A heavier mass is only rough, and the interpolation's noise can make it far too light.", "These masses can depend strongly on the U, and with the same U two codes differed by a quarter in one of our tests. Real carriers in such a crystal may hop as small polarons, which are left out.", "The remaining notes are on the crystal's structure and ground state.", "In our tests on oxides of divalent Mn or Ni, the gap in r²SCAN with a U was mostly too narrow, by up to 1.8 eV.", "r²SCAN+U can choose the wrong magnetic order, or give one to a crystal that really has none."], "values": {"electron_mass_mₑ": 0.36, "electron_masses_by_direction_mₑ": {"along a": 0.36, "along b": 0.36, "along c": 0.37}, "electron_density_of_states_mass_mₑ": 0.36, "effective_density_of_conduction_states_at_300_K_per_cm3": 5.3e+18, "distance_to_the_next_conduction_band_of_its_spin_eV": 0.65, "hole_mass_mₑ": 2.1, "hole_masses_by_direction_mₑ": {"along a": 0.86, "along b": 4.0, "along c": "over 50"}, "hole_density_of_states_mass_mₑ": 4.4, "effective_density_of_valence_states_at_300_K_per_cm3": 2.3e+20, "distance_to_the_next_valence_band_of_its_spin_eV": 0.21}, "structure": {"cell": {"a": 5.808, "b": 5.851, "c": 8.236}, "sites": [["Mg", "4a", 0, 0, 0], ["Ni", "4c", 0.25, 0.25, 0.25], ["Ge", "4e", 0, 0.25, 0.6227], ["O", "8h", 0, 0.0024, 0.749], ["O", "8i", 0.2488, 0.25, 0]], "relaxed_in": "r²SCAN+U (U = 2.4 eV on Ni)", "starting_structure": "a calculated one from the Alexandria database"}, "ground_state": {"method": "r²SCAN+U", "program": "dft", "energy_above_hull_meV_per_atom": 0, "magnetic_order": "antiferromagnetic"}, "notes_on_the_results": {"notes": ["Holes: 0.86 mₑ along a, 3.96 along b and 670 along c, with a harmonic mean of 2.13. Their density-of-states mass, with all bands and valleys, is 4.37 mₑ. At the edge's own wavevector, the next band of its spin lies 0.31 eV lower. Among the states within 0.1 eV of the edge, that vertical distance falls to about 0.21 eV.", "The magnetic cell is twice as large as the crystal's primitive cell. That folds the bands, so the next band can be the same one, brought from another wavevector."]}, "run_times": {"this_property": ["r²SCAN+U single point with band energies, 7 runs (28 atoms, 150 k-points, spin-polarised): from 20 s (bands at 1 k-point) to 75 s (bands at 320 k-points) on 16 vCPUs (AMD EPYC), summing to 5.9 min.", "BoltzTraP2, band interpolation and Boltzmann transport (28 atoms, 10 bands, 488 irreducible k-points): 15 s on 4 vCPUs (Intel Xeon).", "Together these used 96 vCPU-minutes."]}}